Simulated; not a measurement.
{"step": "CH3CH2OH* → CH2CH2OH* + H*", "covered_by": "(MeCp)*, 3 in the cell, or 1.9 a nm²", "abbreviations": {"MeCp": "methylcyclopentadienyl, C6H7"}, "face": "Ir(111)", "about": "Part of a network of reactions for the thermal atomic layer deposition of Ir on itself. The slab was cut from the crystal at rev-vdW-DF2's lattice (a = 3.859 Å), and is 11.1 Å thick, with its lowest 67% of atoms held. In rev-vdW-DF2's tests of this slab with Cl, CO and an adatom, a finer k-mesh than the energies' moved an energy of adsorption by up to 0.02 eV (1.0%), a wider cell (where the site was the same) by 0.05 eV (2.3%), and more held layers by 0.06 eV (2.9%), where the percentages are of those energies' mean size.", "method": "Plane-wave PAW DFT in our DFT code. rev-vdW-DF2 made the structures and vibrations, from starts that learned potentials proposed, and r²SCAN+rVV10, optB88-vdW and RPBE are single points on those structures. optB88-vdW is close kin to rev-vdW-DF2, so their agreement shows little. RPBE has no dispersion, so it binds large fragments too weakly, to the slab and to each other. A star marks what is adsorbed. Energies are electronic, with no zero-point energy unless they say so. PET-MAD ran with D3 dispersion. The slab is Ir150, with its lowest 100 atoms held, in a cell of 1.61 nm² by 27.5 Å, with a dipole correction. Its k-mesh is 2×2 shifted for structures and 3×3 shifted for energies, which are extrapolated from a Gaussian smearing of 0.2 eV. Each energy had a search for lower electronic states. rev-vdW-DF2's also tested for a magnet, and the other methods have spin only where it found one. In a bond or a structure the slab's atoms are marked (s) and the layer's (l), and z is from the slab's highest atom under the layer alone. Atoms count as bonded within 1.22 times the sum of their covalent radii plus 0.1 Å, and hollows of different stacking aren't told apart. Wavenumbers are with the slab held still, so by the reduced mass the stretch of a bond to one of its atoms is too low, by up to about half where that atom is much the lighter. The layer is held still too, so the stretch of a heavy atom's bond to one of its light atoms can be several times too low. The layer's copies are spectators, and whatever the equation names is added to them. Every structure has that same count, which stay whole on the slab but are arranged anew, and its energy is taken against the layer alone, as its own search arranged it, which needn't be the lowest way. What is added can squeeze the spectators into the rest of a small cell, which can cost more than on a wide face at this coverage. Only a metal atom that is added, bare or in a complex, may bond to spectators, and not if one of its ligands is their like. Any other bond to one counts as another species, and so as another step. Whether such a layer would form, or last at a process's temperature, isn't tested here. Each reactant and product is at its lowest found, in a cell of its own with the whole layer.", "the_layer_alone_in_rev-vdW-DF2": {"copies_by_their_bonds": {"C to 1 Ir (×5)": 3}}, "search": "The learned potential PET-MAD began 18 scans and 40 guesses with the bonds half made, tried tops in 64 further arrangements of the spectators, and refined the lowest. DFT tried 3 of its lowest paths, and a lower one may exist. Moves between sites, of the spectators too, are taken to be faster than the step.", "known_errors": ["Against 15 barriers of small molecules on Ru, Rh, Ir and NiAl, derived from measurements (three are those of functionals that match molecular beams, one of them RPBE), the mean absolute error was 0.41 eV (46% of the mean size) in rev-vdW-DF2, 0.50 (55%) in r²SCAN+rVV10, 0.35 (39%) in optB88-vdW and 0.16 (18%) in RPBE. On average rev-vdW-DF2 put the 7 from the gas 0.56 eV (77%) too low, the 5 splittings on the surface 0.29 eV (31%) too low and the 3 recombinations 0.28 eV (22%) too high. In rev-vdW-DF2, 29 differences between them of over 0.2 eV (0.87 on average) were 58% off, and 86% had the right sign. So rev-vdW-DF2 missed our pass mark (0.2 eV and 25%, with differences under 50% off and 85% right in sign). RPBE met it. Trends between faces are barely tested. No measured case had a halogen, a precursor or a large ligand, or was on Mo or a silicide.", "That check is of clean faces. Among spectators only two values were checked, water's binding among O on Ru and CO's barrier to burning among O on Rh (with 0.44 of a layer, against the measured 0.5), and the mean absolute error was 0.18 eV (20% of the mean size) in rev-vdW-DF2, 0.33 (37%) in r²SCAN+rVV10, 0.18 (21%) in optB88-vdW and 0.27 (30%) in RPBE. These are too few for a pass.", "A lower arrangement may exist. A fragment that is no step's reactant has seldom had such a start.", "Of 161 random states and tops on covered faces, a search twice as long from another seed found one lower by over 0.1 eV for 29 (18%), by 1.12 eV at most, and only a higher one for 25. It found one for 1 of the 2 that had none.", "In 14 random cases with no spin in the narrower cells, VASP's r²SCAN+rVV10 gave the saddles' heights over their two ends within 0.008 eV of this program's on average (1.0% of their mean size), and 0.04 eV at worst."], "outcome": "The top is a saddle that was converged on DFT's forces, with a negative curvature along its mode. DFT relaxations from its two sides gave the structures before and after it. Those could stop at 0.05 eV/Å, so either may be a shelf and no true minimum.", "top_above_the_reactants_eV": {"covered": {"rev-vdW-DF2": 0.83, "r²SCAN+rVV10": 0.75, "optB88-vdW": 0.96}, "clean": {"rev-vdW-DF2": 0.63, "r²SCAN+rVV10": 0.55, "optB88-vdW": 0.74, "RPBE": 0.9}}, "top_above_the_free_molecule_eV": {"covered": {"rev-vdW-DF2": 0.21, "r²SCAN+rVV10": -0.05, "optB88-vdW": 0.24, "RPBE": 1.53, "range": "1.58 eV, 311% of their mean size (0.29 eV without RPBE)", "signs": "differ"}, "clean": {"rev-vdW-DF2": -0.16, "r²SCAN+rVV10": -0.45, "optB88-vdW": -0.08, "RPBE": 0.93}}, "top_above_the_products_eV": {"covered": {"rev-vdW-DF2": 0.95, "r²SCAN+rVV10": 0.99, "optB88-vdW": 1.01, "RPBE": 0.96, "range": "0.06 eV, 6% of their mean size (0.06 eV without RPBE)"}, "clean": {"rev-vdW-DF2": 0.86, "r²SCAN+rVV10": 0.91, "optB88-vdW": 0.91, "RPBE": 0.83}}, "reaction_energy_eV": {"covered": {"rev-vdW-DF2": -0.11, "r²SCAN+rVV10": -0.24, "optB88-vdW": -0.05, "signs": "differ, but only by RPBE's"}, "clean": {"r²SCAN+rVV10": -0.36, "optB88-vdW": -0.16, "RPBE": 0.07}}, "rise_of_the_top_from_the_clean_face_eV": {"rev-vdW-DF2": 0.37, "r²SCAN+rVV10": 0.4, "optB88-vdW": 0.32, "RPBE": 0.6, "range": "0.28 eV, 66% of their mean size (0.08 eV without RPBE)", "signs": "agree"}, "rates": {"about": "By transition-state theory, at kT/h over the highest in free energy of the top and the two sides, with no tunnelling, diffusion or count of equivalent paths. Where two fragments meet, a constant is per site, and is to be multiplied by both coverages. The adsorbate's atoms vibrate harmonically on a rigid slab, with imaginary modes and those under 50 cm⁻¹ raised to that, which understates the entropy of what is loosely bound. They leave out the layer's own vibrations and the entropy of its arrangements.", "°C": [200, 300, 400], "forward": {"rev-vdW-DF2_zero_point_change_to_the_top_eV": -0.13, "rev-vdW-DF2_prefactor_over_the_top_at_300_°C_per_s": "4.9e+11", "log10_rate_constant_per_s": {"rev-vdW-DF2": [4.2, 5.5, 6.4], "r²SCAN+rVV10": [5.1, 6.3, 7.1], "optB88-vdW": [2.8, 4.4, 5.5], "RPBE": [0.4, 2.4, 3.8], "range": [4.7, 3.9, 3.3], "range_without_RPBE": [2.3, 1.9, 1.6]}}, "backward": {"rev-vdW-DF2_zero_point_change_to_the_top_eV": -0.04, "rev-vdW-DF2_prefactor_over_the_top_at_300_°C_per_s": "1.2e+13", "log10_rate_constant_per_s": {"rev-vdW-DF2": [3.3, 5.1, 6.3], "r²SCAN+rVV10": [2.9, 4.7, 6.0], "optB88-vdW": [2.6, 4.5, 5.8], "RPBE": [3.2, 5.0, 6.2], "range": [0.7, 0.6, 0.5], "range_without_RPBE": [0.7, 0.6, 0.5]}}, "from_the_gas": {"about": "Of an ideal gas that is trapped at every collision, and then either leaves or takes this step, on 15 sites a nm². It assumes a free way to where the path begins, which may be a ready hole in the layer, so the real chance may be orders of magnitude lower.", "collisions_per_site_and_s_at_10_Pa": [12000.0, 11000.0, 10000.0], "log10_chance_per_collision_if_the_way_in_is_free": {"rev-vdW-DF2": [-6.2, -5.8, -5.6], "r²SCAN+rVV10": [-3.4, -3.5, -3.6], "optB88-vdW": [-6.4, -6.1, -5.8], "RPBE": [-20.2, -17.5, -15.5], "range": [16.8, 14.0, 11.9], "range_without_RPBE": [3.0, 2.6, 2.2]}}}, "in_rev-vdW-DF2": {"apart": {"CH3CH2OH*": "no bond to the slab", "CH2CH2OH*": "C to 1 Ir; O to 1 Ir", "H*": "H to 1 Ir"}, "along_the_path": {"before": {"eV_against_the_top_on_the_structures_mesh": -0.77, "parting_C1–H4_Å": 1.1, "bonded": "no bond to the slab"}, "top": {"eV_against_the_top_on_the_structures_mesh": 0.0, "parting_C1–H4_Å": 1.44, "bonded": "C to 1 Ir; H to 1 Ir; O to 1 Ir"}, "after": {"eV_against_the_top_on_the_structures_mesh": -0.55, "parting_C1–H4_Å": 2.28, "bonded": "C to 1 Ir; H to 2 Ir; O to 1 Ir"}}, "at_the_top": {"bonds_to_the_slab_Å": {"C1–Ir(s)": [2.3], "H4–Ir(s)": [1.66], "O8–Ir(s)": [2.35]}, "own_bonds_Å": {"C1–H2": 1.1, "C1–H3": 1.11, "C1–C5": 1.51, "C5–H6": 1.1, "C5–H7": 1.11, "C5–O8": 1.45, "O8–H9": 0.99}, "bader_charge_e": 0.02, "bader_charges_e": {"C1": -0.13, "H2": 0.05, "H3": 0.02, "H4": 0.06, "C5": 0.47, "H6": 0.03, "H7": 0.01, "O8": -1.04, "H9": 0.55}, "work_function_eV": {"the_layer_alone": 4.01, "with_it": 3.66}, "wavenumbers_cm-1": "803i 94 122 130 188 249 359 405 489 566 738 905 907 1031 1061 1156 1217 1283 1352 1382 1412 1929 2891 2901 2942 3004 3383", "to_the_nearest_spectators_Å": ["H2–H(l) 2.49", "O8–H(l) 2.55", "H6–H(l) 2.56"], "structure_Å": "C1 0.00 0.00 2.26; H2 0.11 -1.09 2.33; H3 0.80 0.42 2.91; H4 0.65 0.87 1.31; C5 -1.33 0.49 2.77; H6 -1.46 1.57 2.58; H7 -1.41 0.31 3.86; O8 -2.48 -0.13 2.15; H9 -2.33 -1.10 2.08; Ir(s) 0.10 0.08 -0.04; Ir(s) -2.63 0.10 -0.18; H(l) 0.54 -3.52 2.61; H(l) -4.58 1.29 2.39; H(l) 0.17 3.55 2.48"}}, "notes": ["CH3CH2OH* is bound differently on the clean face (O to 1 Ir), so the two faces' values are of unlike states.", "Some of the clean face's values are from a cell of another width.", "In RPBE the reactant lies above the free molecule at this structure, so barriers and rates from that state mean little there."], "doubts": ["The barrier to getting through the layer from the gas has no estimate here, and may be what limits this step."], "run_times": ["a search for a fragment's layers with the learned potential PET-MAD (241 atoms): 2,875 s on 16 vCPUs (AMD EPYC).", "anneals by molecular dynamics, and relaxations with a learned potential, and not DFT (189 atoms): 151 s on one shared H100.", "relaxations with a learned potential, and not DFT (189 atoms): 2 s on one shared H100.", "rev-vdW-DF2 relaxation of a slab in our DFT code, 4 runs (189 atoms): 233 to 504 s each on 16 vCPUs (AMD EPYC).", "a run of our DFT code that needed more memory, 3 runs (189 to 198 atoms): 253 to 742 s each on 16 vCPUs (AMD EPYC, Intel Xeon).", "rev-vdW-DF2 single point on a slab in our DFT code, with a search for lower electronic states, 3 runs (189 to 198 atoms): 679 to 916 s each on 32 vCPUs (AMD EPYC).", "a search for a fragment's poses with the learned potential PET-MAD (159 atoms): 1,469 s on 16 vCPUs (Intel Xeon).", "a search for a step's saddles with the learned potential PET-MAD, 2 runs (159 to 198 atoms): 2,416 to 2,694 s each on 16 vCPUs (AMD EPYC).", "a search for a fragment's poses among spectators with the learned potential PET-MAD (198 atoms): 877 s on 16 vCPUs (AMD EPYC).", "rev-vdW-DF2 search for a saddle and its ends in our DFT code, with the learned potential PET-MAD choosing the steps (198 atoms): 2,439 s on 16 vCPUs (AMD EPYC).", "r²SCAN+rVV10 single point on a slab in our DFT code, with a search for lower electronic states, 2 runs (189 to 198 atoms): 792 to 808 s each on 16 vCPUs (AMD EPYC, Intel Xeon).", "optB88-vdW single point on a slab in our DFT code, with a search for lower electronic states, 2 runs (189 to 198 atoms): 238 to 401 s each on 16 vCPUs (AMD EPYC).", "RPBE single point on a slab in our DFT code, with a search for lower electronic states, 2 runs (189 to 198 atoms): 212 to 256 s each on 16 vCPUs (AMD EPYC).", "rev-vdW-DF2 single point on a slab in our DFT code, with a search for lower electronic states (189 atoms): 169 s on 16 vCPUs (AMD EPYC).", "rev-vdW-DF2 force constants of an adsorbate by finite differences in our DFT code, 2 runs (198 atoms): 1,547 to 2,771 s each on 16 vCPUs (AMD EPYC, Intel Xeon)."]}